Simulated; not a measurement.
{"formula": "ZrFe4B2", "space_group": "P4_2/mnm", "property": "Bader charges", "method": {"name": "r²SCAN, with Bader's analysis of the density", "program": "our DFT code", "known_error": "In our tests on over 100 crystals, our DFT code's and VASP's mean charges of an element differed by 0.01 e in the median, and by about 0.3 e at most, in perchlorates, where our DFT code's match a calculation with all the electrons."}, "notes": ["A Bader charge is not an oxidation state: in a salt it's usually smaller, and in an alloy it also counts how the atoms share the space.", "Our own script averages the atoms' charges, and gives any maximum of the density on a bond between two like atoms of a non-metal or metalloid to those atoms.", "Electrons between the atoms, as in an electride, count as an atom's unless the density has a maximum there.", "The remaining notes are on the crystal's structure and ground state.", "r²SCAN puts the magnetic metals Cr, Fe and Co too low in energy beside many of their compounds, so one that has been made can seem unstable, most of all where that element is among its competing phases.", "r²SCAN can give a metal moments that are too large, or that the real one lacks, and can choose the wrong order."], "structure": {"cell": {"a": 7.037, "c": 3.114}, "sites": [["Zr", "2a", 0, 0, 0], ["Fe", "8i", 0.1707, 0.5833, 0], ["B", "4f", 0.2867, 0.2867, 0]], "relaxed_in": "r²SCAN", "starting_structure": "a calculated one, made by putting other elements into a structure from the Materials Project or the Crystallography Open Database and relaxing it with the learned potential PET-OMat"}, "values": {"mean_charges_e": {"Zr": 1.66, "Fe": 0.07, "B": -0.97}, "mean_basin_volumes_Å3": {"Zr": 12.6, "Fe": 11.0, "B": 10.3}}, "ground_state": {"method": "r²SCAN", "program": "our DFT code", "energy_above_hull_meV_per_atom": 152, "magnetic_order": "ferromagnetic"}, "run_times": {"this_property": ["Our DFT code, r²SCAN single point with Bader charges (14 atoms, 550 k-points, spin-polarised): 31 s on 16 vCPUs (AMD EPYC)."]}}